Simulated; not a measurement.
{"formula": "BaV2(P2O7)2", "space_group": "P-1", "property": "surface energy and band edges", "of": {"face": "(0 1 -1)", "termination": "O (out of VO), with V (out of VO) at 0.35 Å and O at 0.60 Å beneath it as cut"}, "method": {"name": "r²SCAN+U (U = 1 eV on V) on a slab, with HSE06 for the band edges that are marked so", "program": "dft", "known_error": "Magnets with a gap are untested, and on ten faces of other crystals ionisation energies were on average 0.8 eV too low in r²SCAN and 0.4 eV off in HSE06, and up to 1.7 and 1.1 too low. No slab in those tests had a U."}, "notes": ["The slab was started in the crystal's magnetic order, and no other was tried at the face.", "The moments are sizes, for each element's outermost atoms, however deep those lie. Each is within a sphere whose radius is about 0.4 of its atom's shortest bond, so a change in that bond at the face changes the value by that alone.", "The cut isn't flat, but goes round some atoms.", "The cut breaks 7.2 Ba–O (3.00 to 3.11 Å) and 7.2 V–O (2.03 to 2.07 Å) bonds per nm², for the two new faces together.", "The slab is bare and stoichiometric. A learned potential (PET-OMat) chose its cut and starting positions, from which r²SCAN+U relaxed it, with its middle held. A reconstruction may have been missed.", "The remaining notes are on the crystal's structure and ground state.", "In our tests on oxides, the gap in r²SCAN with a U missed measured ones by 0.5 eV on average, and was about as often too wide as too narrow.", "r²SCAN+U can choose the wrong magnetic order, or give one to a crystal that really has none."], "caution": "Some of these results are doubtful; see the notes after them.", "structure": {"cell": {"a": 6.158, "b": 6.31, "c": 7.912, "alpha": 96.44, "beta": 101.26, "gamma": 105.72}, "sites": [["Ba", "1a", 0, 0, 0], ["V", "2i", 0.3789, 0.6946, 0.2296], ["P", "2i", 0.1854, 0.47, 0.8096], ["P", "2i", 0.4792, 0.2468, 0.3341], ["O", "2i", 0.0628, 0.6764, 0.2612], ["O", "2i", 0.2176, 0.6462, 0.9674], ["O", "2i", 0.261, 0.601, 0.6589], ["O", "2i", 0.3108, 0.3609, 0.2429], ["O", "2i", 0.3355, 0.3144, 0.8463], ["O", "2i", 0.4327, 0.0233, 0.2175], ["O", "2i", 0.472, 0.2314, 0.521]], "relaxed_in": "r²SCAN+U (U = 1 eV on V)", "starting_structure": "a calculated one from the Materials Project", "slab": {"atoms": 63, "thickness_A": 15.5, "surface_cell": {"a": 6.16, "b": 9.44, "gamma": 107.9}}}, "values": {"surface_energy_J_per_m2": 0.76, "ionisation_energy_eV": 5.74, "electron_affinity_eV": 4.17, "ionisation_energy_hse06_eV": 6.66, "electron_affinity_hse06_eV": 3.42, "gap_at_face_eV": 1.57, "tensile_surface_stress_averaged_over_directions_N_per_m": 0.7, "outer_atoms_move_out_from_slab_middle_A": {"O": 0.0}, "moment_within_spheres_of_topmost_atoms_μB": {"V": 1.44}, "their_moment_within_spheres_in_the_crystal_μB": {"V": 1.54}}, "ground_state": {"method": "r²SCAN+U", "program": "dft", "energy_above_hull_meV_per_atom": 0, "magnetic_order": "ferromagnetic", "kind_of_order_is_decided_in_this_method": false}, "notes_on_the_results": {"notes": ["In HSE06 the crystal and the slab may have their open shells in different states, so its band edges are less sure.", "In the slab's middle, the orbitals that have a U started from the crystal's own filling. Near its faces they went on from a thinner slab's, which had started from that too. The free atoms were slightly shaken. Some or all of the outer V ions ended in another filling than the crystal's. The outer ions' other fillings weren't searched, and one may lie lower.", "The remaining notes are on the crystal's structure and ground state.", "The magnetic order is undecided, since the lowest states are too close to rank with confidence.", "The gap depends on the order: in r²SCAN+U and on the same k-points, another state, with opposed spins and no net moment, has a gap that is 0.18 eV wider."]}, "run_times": {"this_property": ["The learned potential PET-OMat, first guess at the structure, which DFT may not use (21 atoms): 9 s on 4 vCPUs (AMD EPYC).", "The learned potential PET-OMat, screening and relaxations of candidate slabs, 5 runs: from 2.2 min (at most 96 atoms, 1 face) to 12 min (at most 96 atoms, 14 faces) on 16 vCPUs (AMD EPYC), summing to 27 min.", "r²SCAN+U relaxation in a fixed cell, 9 runs (spin-polarised): from 40 s (21 atoms, 60 k-points, 6 steps) to 17 min (126 atoms, 6 k-points, cell with vacuum, 8 steps) on 16 vCPUs (AMD EPYC), summing to 36 min.", "r²SCAN+U single point, 12 runs (spin-polarised): from 15 s (21 atoms, 60 k-points) to 3.0 min (126 atoms, 6 k-points, cell with vacuum) on 16 vCPUs (AMD EPYC), summing to 13 min.", "r²SCAN+U single point with band energies, 4 runs (spin-polarised): from 10 s (21 atoms, 30 k-points, bands at 1 k-point) to 7.1 min (126 atoms, 6 k-points, bands at 17 k-points, cell with vacuum) on 16 vCPUs (AMD EPYC), summing to 13 min.", "HSE06 single point with band energies (21 atoms, 30 k-points, bands at 3 k-points, spin-polarised): 69 s on 16 vCPUs (AMD EPYC).", "HSE06 single point, 2 runs (42 atoms, 4 k-points, spin-polarised, cell with vacuum): 29 to 76 min each on 16 vCPUs (AMD EPYC).", "HSE06 single point (84 atoms, 2 k-points, spin-polarised, cell with vacuum): 55 min on 32 vCPUs (AMD EPYC).", "Together these used 82 vCPU-hours.", "These runs were for 3 cuts of its faces together."]}}